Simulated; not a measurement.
{"formula": "HfZrMo4", "space_group": "F-43m", "property": "Bader charges", "method": {"name": "r²SCAN, with Bader's analysis of the density", "program": "our DFT code", "known_error": "In our tests on over 100 crystals, our DFT code's and VASP's mean charges of an element differed by 0.01 e in the median, and by about 0.3 e at most, in perchlorates, where our DFT code's match a calculation with all the electrons."}, "notes": ["A Bader charge is not an oxidation state: in a salt it's usually smaller, and in an alloy it also counts how the atoms share the space.", "Our own script averages the atoms' charges, and gives any maximum of the density on a bond between two like atoms of a non-metal or metalloid to those atoms.", "Electrons between the atoms, as in an electride, count as an atom's unless the density has a maximum there.", "The values leave out spin–orbit coupling."], "values": {"mean_charges_e": {"Hf": 1.39, "Zr": 1.44, "Mo": -0.71}, "mean_basin_volumes_Å3": {"Hf": 15.2, "Zr": 14.7, "Mo": 19.7}}, "structure": {"cell": {"a": 7.574}, "sites": [["Hf", "4a", 0, 0, 0], ["Zr", "4c", 0.25, 0.25, 0.25], ["Mo", "16e", 0.625, 0.625, 0.625]], "relaxed_in": "r²SCAN", "starting_structure": "a calculated one from the Materials Project"}, "ground_state": {"method": "r²SCAN", "program": "our DFT code", "energy_above_hull_meV_per_atom": 1, "magnetic_order": "none"}, "run_times": {"this_property": ["Our DFT code, r²SCAN single point with Bader charges (6 atoms, 9×9×9 k-mesh): 12 s on 4 vCPUs (AMD EPYC)."]}}